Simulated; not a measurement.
{"what": "Decomposition of Al(CH3CH(CH2)CH3)F2 in the gas", "formula": "AlC4H9F2", "abbreviations": {"CH3CH(CH2)CH3": "isobutyl, bound by its CH2"}, "about": "The first step by which one uncharged molecule falls into two, in the gas, which competes with atomic layer deposition. Routes of several steps, chains of radicals, reactions between molecules and those on surfaces weren't searched, and any of them can be far faster. The molecule is a precursor, a co-reactant or a possible by-product of a cycle that deposits a conductor, and may never have been made. Formulas show which atoms are joined, and no multiple bonds.", "method": {"program": "The DFT code, in Gaussian basis sets, with all electrons and scalar relativity (X2C), but for the values that are marked as in plane waves.", "search": "The learned potential OrbMol-v2 searched each species' shapes, conformers and spins. It also ranked the breaking of every bond outside a ring, and the usual eliminations, in which an atom or group moves through a ring of up to six to another that then leaves. It sought the saddles of up to six with low products. DFT followed the loss of each ligand from a metal, and what the potential found likeliest of the rest. Retro-ene steps, those that break two bonds of a ring, and most within one alkyl group weren't searched.", "structures": "The lowest few forms of each low spin, and the saddles, were relaxed in PBE0-D3(BJ), which also gave the harmonic vibrations. That used x2c-TZVPPall on C and H, and the energies' basis on other atoms.", "energies": "Single points on those structures, each with a search for lower electronic states, in x2c-TZVPPall (quadruple zeta from K on) with added diffuse functions, and with no counterpoise correction. Open shells are unrestricted, and so is a singlet where that lowers it. Each species has the spin that is lowest in ωB97M-V, which is the main method, and a saddle has the molecule's. ωB97M(2) is a double hybrid, which can fail badly for a partly filled d shell.", "CCSD(T)": "On restricted Hartree–Fock orbitals, in x2c-TZVPPall, plus MP2's change on going to x2c-QZVPPall with added diffuse functions. Hf to Hg instead have cc-pwCVTZ-PP and cc-pwCVQZ-PP, with core potentials. The valence is correlated, with any shells just under it. It isn't extrapolated to a complete basis.", "plane_waves": "Four functionals that are used on metals' surfaces are shown for comparison, and enter no rate. They are PAW single points on the same structures and spins, with 10 Å or more between periodic images, and cutoffs centred on 510 or 570 eV. RPBE has no dispersion, and optB88-vdW is close kin to rev-vdW-DF2, so their agreement shows little.", "thermal_terms": "An ideal gas of rigid rotors with unscaled harmonic vibrations, in one conformer. The entropy of modes under about 100 cm⁻¹ is damped by Grimme's formula. All the methods share these terms, and the spin–orbit shift.", "charges_and_bond_orders": "Intrinsic charges come from the DFT code's own form of intrinsic atomic orbitals, and bond orders are Wiberg–Mayer indices in similar orbitals.", "rates": "A channel with a saddle has transition-state theory's rate, with no tunnelling. One without is a rough ceiling, as no path was calculated: the equilibrium constant, times the rate at which its products would rejoin at every collision of hard spheres 5 Å across. That ceiling and kT/h cap every channel. A barrier to rejoining, a change of spin or the need to line up can make the real rate lower by powers of ten. Each is then slowed to 100 Pa of N2 by Lindemann and Hinshelwood's formula, with strong collisions and harmonic states. They're forward rates alone, and an error of 10 kJ/mol changes one 8-fold at 300 °C. The shared entropies' error can be tenfold too, and isn't in the spread."}, "check_against_measurements": "A check on 9 measured activation energies (of β-hydride elimination from alkyls of B, Al and Ga, and of the decay of SiH4, Si2H6 and GeH4) missed its marks, as only 5 gave a saddle in PBE0. With ωB97M-V added for such saddles, 9 of the same cases give one, and ωB97M-V is off by a mean of 10 kJ/mol (6.3%), and most on Si2H6, whose saddle lies under its products. Its changes between like molecules are 83% off, and too few are clear for a verdict. On 36 measured main-group bond enthalpies (nearly all to H, halogens or alkyls, and none of them to Ga or In), ωB97M-V is off by a mean of 10 kJ/mol (3.1%), and passes the marks that were set beforehand. Against 5 measured rates of silanes' and aluminium alkyls' eliminations at high pressure, the rates were off by a mean factor of 18.1 in ωB97M-V, 19.8 in PBE0-D3(BJ) and 86.0 in r²SCAN-D4. As free-energy barriers, in ωB97M-V, 8 differences between them of over 0.2 eV (0.68 on average) were 29% off, and 100% had the right sign. So ωB97M-V missed our pass mark (tenfold, with differences under 50% off and 85% right in sign). No transition metal's rate was checked, nor the slowing at low pressure.", "searched": {"starts_of_the_molecule": 36, "channels_ranked_by_the_learned_potential": 14, "saddles_sought": 4, "saddles_that_it_found": 3}, "doubts": ["Some of these results are doubtful; see the notes after them."], "channels": [{"reaction": "Al(CH3CH(CH2)CH3)F2 → Al(CH3)F2 + CH3CHCH2", "how": "C moves from C to Al through a ring of 4 atoms, and the bond between that Al and C breaks", "products_less_the_molecule": {"enthalpy_at_298_K_kJ_per_mol": {"ωB97M-V": 79.3, "PBE0-D3(BJ)": 89.8, "r²SCAN-D4": 79.7, "ωB97M(2)": 81.0, "CCSD(T)": 76.2}, "agreement": "They agree on its sign, and span 14 kJ/mol, or 17% of ωB97M-V's.", "the_same_in_plane_waves": {"rev-vdW-DF2": 73.9, "r²SCAN+rVV10": 82.1, "optB88-vdW": 71.3, "RPBE": 40.0}, "PBE0-D3(BJ)_entropy_at_298_K_and_1_bar_J_per_mol_K": 185}, "saddle": {"notes": "It's the lowest of 16 tries with the learned potential, refined in PBE0-D3(BJ). Only the potential's own saddle, which lies close by, was followed downhill to both sides.", "over_the_molecule": {"enthalpy_at_298_K_kJ_per_mol": {"ωB97M-V": 154.6, "PBE0-D3(BJ)": 148.4, "r²SCAN-D4": 129.0, "ωB97M(2)": 162.0, "CCSD(T)": 160.0}, "agreement": "They agree on its sign, and span 33 kJ/mol, or 21% of ωB97M-V's.", "the_same_in_plane_waves": {"rev-vdW-DF2": 135.8, "r²SCAN+rVV10": 127.7, "optB88-vdW": 133.8, "RPBE": 136.7}, "PBE0-D3(BJ)_entropy_at_298_K_and_1_bar_J_per_mol_K": -5}, "in_PBE0-D3(BJ)": {"imaginary_wavenumber_cm⁻¹": 474, "breaking": [{"bond": "C–C", "length_Å": 2.18, "PBE0_order": 0.41}, {"bond": "Al–C", "length_Å": 1.999, "PBE0_order": 0.45}], "forming": [{"bond": "Al–C", "length_Å": 2.064, "PBE0_order": 0.39}], "atoms_Å": "Al 0.000 0.000 0.000; C 0.183 -1.344 -1.469; H -0.587 -1.211 -2.221; H 0.272 -2.341 -1.047; C 1.412 -0.637 -1.663; H 1.505 -0.004 -2.537; C 1.494 1.280 -0.627; H 1.021 1.986 -1.308; H 1.359 1.650 0.409; H 2.566 1.267 -0.778; C 2.676 -1.262 -1.171; H 3.533 -0.593 -1.214; H 2.563 -1.635 -0.152; H 2.875 -2.123 -1.816; F 0.460 -0.622 1.470; F -1.355 0.950 -0.068"}}, "forward_rate_at_300_°C": {"log10_per_s_in_100_Pa_of_N2": {"ωB97M-V": -1.1, "PBE0-D3(BJ)": -0.6, "r²SCAN-D4": 1.2, "ωB97M(2)": -1.8, "CCSD(T)": -1.6}, "in_ωB97M-V": {"at_high_pressure": {"log10_per_s": -1.1, "Arrhenius_energy_kJ_per_mol": 162, "log10_of_the_prefactor_per_s": 13.7}, "log10_of_the_share_of_10_Pa_of_this_reactant_that_this_step_alone_would_split_at_equilibrium": 0.0}}}, {"reaction": "Al(CH3CH(CH2)CH3)F2 → Al(CH3CHCH2)F2 + CH3", "how": "a covalent bond breaks", "products_less_the_molecule": {"enthalpy_at_298_K_kJ_per_mol": {"ωB97M-V": 339.9, "PBE0-D3(BJ)": 323.8, "r²SCAN-D4": 297.9, "ωB97M(2)": 346.7, "CCSD(T)": 338.5}, "agreement": "They agree on its sign, and span 49 kJ/mol, or 14% of ωB97M-V's.", "the_same_in_plane_waves": {"rev-vdW-DF2": 321.0, "r²SCAN+rVV10": 298.5, "optB88-vdW": 314.9, "RPBE": 284.4}, "PBE0-D3(BJ)_entropy_at_298_K_and_1_bar_J_per_mol_K": 175}, "ceiling_on_the_forward_rate_at_300_°C": {"log10_per_s_in_100_Pa_of_N2": {"ωB97M-V": -11.6, "PBE0-D3(BJ)": -10.1, "r²SCAN-D4": -7.8, "ωB97M(2)": -12.2, "CCSD(T)": -11.5}, "in_ωB97M-V": {"at_high_pressure": {"log10_per_s": -11.6, "Arrhenius_energy_kJ_per_mol": 343, "log10_of_the_prefactor_per_s": 19.7}, "log10_of_the_share_of_10_Pa_of_this_reactant_that_this_step_alone_would_split_at_equilibrium": -8.8}}}, {"reaction": "Al(CH3CH(CH2)CH3)F2 → AlF2 + CH3CH(CH2)CH3", "how": "a ligand leaves the metal", "products_less_the_molecule": {"enthalpy_at_298_K_kJ_per_mol": {"ωB97M-V": 349.7, "PBE0-D3(BJ)": 325.3, "r²SCAN-D4": 311.7, "ωB97M(2)": 339.5, "CCSD(T)": 338.4}, "agreement": "They agree on its sign, and span 38 kJ/mol, or 11% of ωB97M-V's.", "the_same_in_plane_waves": {"rev-vdW-DF2": 314.5, "r²SCAN+rVV10": 310.8, "optB88-vdW": 313.7, "RPBE": 286.3}, "PBE0-D3(BJ)_entropy_at_298_K_and_1_bar_J_per_mol_K": 185}, "ceiling_on_the_forward_rate_at_300_°C": {"log10_per_s_in_100_Pa_of_N2": {"ωB97M-V": -12.2, "PBE0-D3(BJ)": -9.9, "r²SCAN-D4": -8.7, "ωB97M(2)": -11.2, "CCSD(T)": -11.1}, "in_ωB97M-V": {"at_high_pressure": {"log10_per_s": -12.2, "Arrhenius_energy_kJ_per_mol": 351, "log10_of_the_prefactor_per_s": 19.8}, "log10_of_the_share_of_10_Pa_of_this_reactant_that_this_step_alone_would_split_at_equilibrium": -9.0}}}, {"reaction": "Al(CH3CH(CH2)CH3)F2 → Al(CH3CH(CH2)CH3)F + F", "how": "a ligand leaves the metal", "products_less_the_molecule": {"enthalpy_at_298_K_kJ_per_mol": {"ωB97M-V": 663.0, "PBE0-D3(BJ)": 632.5, "r²SCAN-D4": 646.8, "ωB97M(2)": 656.4, "CCSD(T)": 663.4}, "agreement": "They agree on its sign, and span 31 kJ/mol, or 5% of ωB97M-V's.", "the_same_in_plane_waves": {"rev-vdW-DF2": 659.3, "r²SCAN+rVV10": 652.3, "optB88-vdW": 657.4, "RPBE": 621.4}, "spin–orbit_shift_within_those_kJ_per_mol (only degenerate radicals' and atoms' first-order lowering)": -1.7, "PBE0-D3(BJ)_entropy_at_298_K_and_1_bar_J_per_mol_K": 141}, "ceiling_on_the_forward_rate_at_300_°C": {"log10_per_s_in_100_Pa_of_N2": {"ωB97M-V": -43.0, "PBE0-D3(BJ)": -40.2, "r²SCAN-D4": -41.5, "ωB97M(2)": -42.4, "CCSD(T)": -43.0}, "in_ωB97M-V": {"at_high_pressure": {"log10_per_s": -43.0, "Arrhenius_energy_kJ_per_mol": 663, "log10_of_the_prefactor_per_s": 17.4}, "log10_of_the_share_of_10_Pa_of_this_reactant_that_this_step_alone_would_split_at_equilibrium": -24.5}}}, {"reaction": "Al(CH3CH(CH2)CH3)F2 → AlHF2 + CH3C(CH2)CH3", "how": "an elimination", "products_less_the_molecule": {"enthalpy_at_298_K_kJ_per_mol": {"ωB97M-V": 112.5, "PBE0-D3(BJ)": 121.8, "r²SCAN-D4": 114.6, "ωB97M(2)": 111.5, "CCSD(T)": 106.9}, "agreement": "They agree on its sign, and span 15 kJ/mol, or 13% of ωB97M-V's.", "the_same_in_plane_waves": {"rev-vdW-DF2": 99.8, "r²SCAN+rVV10": 115.7, "optB88-vdW": 98.2, "RPBE": 78.1}, "PBE0-D3(BJ)_entropy_at_298_K_and_1_bar_J_per_mol_K": 160}, "saddle": "In 48 tries the learned potential found no saddle that joins these, which doesn't show that there is none. It has no rate."}], "these_channels_together": {"conditions": "10 Pa of the vapour in 100 Pa of N2. In ωB97M-V at 300 °C the fastest is Al(CH3CH(CH2)CH3)F2 → Al(CH3)F2 + CH3CHCH2, which has the rate of its saddle. It's for single molecules, with no oligomer counted.", "fastest_of_them_at_300_°C": "the same in every method", "log10_of_the_forward_rate_per_s": {"100 °C": {"ωB97M-V": -9.0, "PBE0-D3(BJ)": -8.1, "r²SCAN-D4": -5.4, "ωB97M(2)": -10.0, "CCSD(T)": -9.7}, "200 °C": {"ωB97M-V": -4.2, "PBE0-D3(BJ)": -3.6, "r²SCAN-D4": -1.4, "ωB97M(2)": -5.1, "CCSD(T)": -4.8}, "300 °C": {"ωB97M-V": -1.1, "PBE0-D3(BJ)": -0.6, "r²SCAN-D4": 1.2, "ωB97M(2)": -1.8, "CCSD(T)": -1.6}, "400 °C": {"ωB97M-V": 1.1, "PBE0-D3(BJ)": 1.6, "r²SCAN-D4": 3.1, "ωB97M(2)": 0.5, "CCSD(T)": 0.7}}, "spread_across_methods_in_powers_of_ten": {"100 °C": 4.6, "200 °C": 3.6, "300 °C": 3.0, "400 °C": 2.6}, "°C_at_which_the_forward_rate_reaches_0.01_per_s": {"ωB97M-V": 270, "PBE0-D3(BJ)": 250, "r²SCAN-D4": 180, "ωB97M(2)": 295, "CCSD(T)": 285}, "°C_at_which_Al(CH3CH(CH2)CH3)F2 → Al(CH3)F2 + CH3CHCH2_alone_would_split_1%_of_10_Pa_of_its_reactant_at_equilibrium": {"ωB97M-V": "under 25", "PBE0-D3(BJ)": "under 25", "r²SCAN-D4": "under 25", "ωB97M(2)": "under 25", "CCSD(T)": "under 25"}}, "species": [{"species": "Al(CH3CH(CH2)CH3)F2", "spin_in_ωB97M-V": "singlet", "in_PBE0-D3(BJ)": {"ligands": [{"ligand": "CH3CH(CH2)CH3", "count": 1, "distances_Å": {"Al–C": [1.94]}, "summed_bond_order": 0.84, "intrinsic_charge_e": -0.31}, {"ligand": "F", "count": 2, "distances_Å": {"Al–F": [1.648]}, "summed_bond_order": 0.65, "intrinsic_charge_e": -0.61}], "centre's_charge_e": {"intrinsic": 1.52, "Bader": 2.44}, "dipole_moment_D": 2.67, "highest_filled_level_eV": -8.41, "orbital_gap_eV": 7.65, "zero_point_energy_kJ_per_mol": 332.2, "entropy_at_298_K_J_per_mol_K": 394, "atoms_Å": "Al 0.000 0.000 0.000; C 0.287 0.539 -1.841; H -0.620 1.066 -2.160; H 0.304 -0.380 -2.439; C 1.529 1.387 -2.121; H 1.548 1.605 -3.196; C 1.469 2.716 -1.383; H 0.560 3.269 -1.631; H 1.489 2.560 -0.299; H 2.324 3.348 -1.635; C 2.803 0.630 -1.780; H 3.690 1.210 -2.041; H 2.856 0.421 -0.707; H 2.857 -0.321 -2.316; F 0.989 0.410 1.252; F -1.302 -0.926 0.397"}}, {"species": "AlF2", "spin_in_ωB97M-V": "doublet", "in_PBE0-D3(BJ)": {"ligands": [{"ligand": "F", "count": 2, "distances_Å": {"Al–F": [1.647]}, "summed_bond_order": 0.69, "intrinsic_charge_e": -0.61}], "centre's_charge_e": {"intrinsic": 1.21, "Bader": 1.78}, "atoms_Å": "Al 0.000 0.000 0.000; F 0.642 1.030 1.113; F -1.525 0.251 -0.568"}}, {"species": "CH3CH(CH2)CH3", "spin_in_ωB97M-V": "doublet", "in_PBE0-D3(BJ)": {"bond_lengths_Å": {"C–H": [1.08, 1.09, 1.1], "C–C": [1.48, 1.52]}, "atoms_Å": "C 0.000 0.000 0.000; H -0.539 0.512 0.787; H -0.554 -0.681 -0.634; C 1.479 0.079 -0.081; H 1.898 -0.704 0.575; C 1.981 -0.205 -1.493; H 1.623 0.559 -2.188; H 3.072 -0.210 -1.528; H 1.628 -1.175 -1.850; C 1.999 1.418 0.432; H 3.091 1.441 0.431; H 1.659 1.609 1.452; H 1.643 2.235 -0.199"}}, {"species": "Al(CH3CH(CH2)CH3)F", "spin_in_ωB97M-V": "doublet", "in_PBE0-D3(BJ)": {"ligands": [{"ligand": "CH3CH(CH2)CH3", "count": 1, "distances_Å": {"Al–C": [1.987]}, "summed_bond_order": 0.86, "intrinsic_charge_e": -0.29}, {"ligand": "F", "count": 1, "distances_Å": {"Al–F": [1.664]}, "summed_bond_order": 0.68, "intrinsic_charge_e": -0.61}], "centre's_charge_e": {"intrinsic": 0.9, "Bader": 1.56}, "atoms_Å": "Al 0.000 0.000 0.000; C -1.551 0.945 0.807; H -2.305 0.165 0.968; H -1.940 1.588 0.008; C -1.288 1.736 2.082; H -2.233 2.195 2.400; C -0.816 0.829 3.208; H -0.676 1.384 4.137; H -1.531 0.025 3.399; H 0.145 0.367 2.953; C -0.291 2.859 1.837; H -0.139 3.461 2.735; H -0.626 3.523 1.038; H 0.684 2.451 1.546; F -0.364 -0.840 -1.390"}}, {"species": "F", "spin_in_ωB97M-V": "doublet"}, {"species": "Al(CH3CHCH2)F2", "spin_in_ωB97M-V": "doublet", "in_PBE0-D3(BJ)": {"ligands": [{"ligand": "CH3CHCH2", "count": 1, "distances_Å": {"Al–C": [1.994, 2.122]}, "summed_bond_order": 0.97, "intrinsic_charge_e": -0.32}, {"ligand": "F", "count": 2, "distances_Å": {"Al–F": [1.646]}, "summed_bond_order": 0.65, "intrinsic_charge_e": -0.6}], "centre's_charge_e": {"intrinsic": 1.53, "Bader": 2.46}, "atoms_Å": "Al 0.000 0.000 0.000; C -0.954 -1.722 0.316; H -1.195 -2.220 -0.619; H -0.483 -2.348 1.069; C -1.854 -0.675 0.781; H -2.636 -0.355 0.096; C -2.073 -0.425 2.239; H -2.785 -1.155 2.644; H -1.147 -0.530 2.810; H -2.477 0.569 2.429; F -0.011 0.679 -1.500; F 1.073 0.558 1.119"}}, {"species": "CH3", "spin_in_ωB97M-V": "doublet", "in_PBE0-D3(BJ)": {"bond_lengths_Å": {"C–H": [1.08]}, "atoms_Å": "C 0.000 0.000 0.000; H 0.208 0.568 0.894; H -0.318 -1.029 0.076; H 0.110 0.460 -0.970"}}, {"species": "Al(CH3)F2", "spin_in_ωB97M-V": "singlet", "in_PBE0-D3(BJ)": {"ligands": [{"ligand": "CH3", "count": 1, "distances_Å": {"Al–C": [1.924]}, "summed_bond_order": 0.85, "intrinsic_charge_e": -0.36}, {"ligand": "F", "count": 2, "distances_Å": {"Al–F": [1.644]}, "summed_bond_order": 0.66, "intrinsic_charge_e": -0.61}], "centre's_charge_e": {"intrinsic": 1.58, "Bader": 2.46}, "atoms_Å": "Al 0.000 0.000 0.000; C -1.171 -0.800 1.300; H -1.798 -1.565 0.835; H -1.846 -0.052 1.722; H -0.615 -1.261 2.117; F -0.589 0.734 -1.348; F 1.635 -0.008 0.170"}}, {"species": "CH3CHCH2", "spin_in_ωB97M-V": "singlet", "in_PBE0-D3(BJ)": {"bond_lengths_Å": {"C–H": [1.08, 1.09], "C–C": [1.32, 1.49]}, "atoms_Å": "C 0.000 0.000 0.000; H 0.525 0.502 0.806; H -0.525 0.626 -0.711; C 0.003 -1.321 -0.107; H -0.538 -1.779 -0.932; C 0.697 -2.253 0.824; H 1.432 -2.864 0.292; H 1.212 -1.713 1.619; H -0.012 -2.948 1.284"}}, {"species": "AlHF2", "spin_in_ωB97M-V": "singlet", "in_PBE0-D3(BJ)": {"ligands": [{"ligand": "F", "count": 2, "distances_Å": {"Al–F": [1.639]}, "summed_bond_order": 0.66, "intrinsic_charge_e": -0.61}, {"ligand": "H", "count": 1, "distances_Å": {"Al–H": [1.557]}, "summed_bond_order": 0.89, "intrinsic_charge_e": -0.25}], "centre's_charge_e": {"intrinsic": 1.47, "Bader": 2.44}, "atoms_Å": "Al 0.000 0.000 0.000; F 1.077 0.191 1.221; F 0.573 -0.047 -1.535; H -1.524 -0.134 0.290"}}, {"species": "CH3C(CH2)CH3", "spin_in_ωB97M-V": "singlet", "in_PBE0-D3(BJ)": {"bond_lengths_Å": {"C–H": [1.08, 1.09], "C–C": [1.33, 1.5]}, "atoms_Å": "C 0.000 0.000 0.000; H -0.482 0.463 -0.853; H 0.556 0.648 0.667; C -0.087 -1.308 0.218; C 0.572 -1.965 1.389; H 1.279 -2.731 1.056; H -0.168 -2.475 2.014; H 1.108 -1.246 2.008; C -0.849 -2.218 -0.691; H -1.301 -1.676 -1.521; H -1.642 -2.738 -0.144; H -0.194 -2.993 -1.101"}}], "relaxed_again_in_plane_waves": {"method": "From the same search, relaxed in rev-vdW-DF2 with the spin held, and with vibrations by finite differences. Its entropy is harmonic, at 1 bar, with softer modes raised to 50 cm⁻¹.", "species": [{"species": "Al(CH3CH(CH2)CH3)F2", "in_rev-vdW-DF2": {"spin": "singlet", "entropy_at_298_K_J_per_mol_K": 402, "wavenumbers_cm⁻¹_(imaginary_as_negative)": "16 82 97 185 218 233 246 266 340 365 478 574 661 772 801 869 905 944 953 1002 1019 1167 1176 1183 1298 1319 1354 1370 1393 1436 1447 1457 1460 2890 2917 2926 2931 2950 2990 2995 3004 3006"}}]}, "notes_on_the_results": {"doubts": ["The total lacks Al(CH3CH(CH2)CH3)F2 → AlHF2 + CH3C(CH2)CH3, which has no rate but may be faster."]}, "run_times": ["search over shapes, conformers and spins, with the learned potential OrbMol-v2, 10 runs (3 to 16 atoms): 9 to 73 s each on 4 vCPUs (AMD EPYC, Intel Xeon).", "rev-vdW-DF2 relaxations and vibrations in plane waves, in the DFT code (16 atoms): 1,945 s on 8 vCPUs (AMD EPYC).", "single points in four functionals in plane waves, in the DFT code, 13 runs (1 to 16 atoms): 52 to 221 s each on 8 vCPUs (AMD EPYC).", "PBE0-D3(BJ) relaxations and vibrations, in the DFT code (16 atoms): 119 s on 8 vCPUs (AMD EPYC).", "single points in four functionals, with PBE0's charges and bond orders, in the DFT code, 2 runs (16 atoms): 59 to 62 s each on 8 vCPUs (AMD EPYC).", "survey of the ways to fall apart, with the learned potential OrbMol-v2 (16 atoms): 72 s on 4 vCPUs (AMD EPYC).", "CCSD(T) in a triple-zeta basis, and MP2 in a quadruple-zeta one, in the DFT code, 4 runs (12 to 16 atoms): 71 to 421 s each on 16 vCPUs (AMD EPYC).", "PBE0-D3(BJ) relaxations and vibrations, in the DFT code, 10 runs (1 to 15 atoms): 5 to 275 s each on 4 vCPUs (AMD EPYC).", "single points in four functionals, with PBE0's charges and bond orders, in the DFT code, 10 runs (1 to 15 atoms): 7 to 96 s each on 4 vCPUs (AMD EPYC).", "CCSD(T) in a triple-zeta basis, and MP2 in a quadruple-zeta one, in the DFT code, 4 runs (1 to 4 atoms): 4 to 9 s each on 4 vCPUs (AMD EPYC).", "CCSD(T) in a triple-zeta basis, and MP2 in a quadruple-zeta one, in the DFT code, 4 runs (7 to 13 atoms): 7 to 86 s each on 8 vCPUs (AMD EPYC).", "search for a saddle point, with the learned potential OrbMol-v2, 4 runs (16 atoms): 181 to 599 s each on 4 vCPUs (AMD EPYC).", "PBE0-D3(BJ) saddle search and vibrations, in the DFT code (16 atoms): 80 s on 8 vCPUs (AMD EPYC)."]}